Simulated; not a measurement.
{"formula": "Ag3SnSe2S2", "space_group": "C2", "property": "electric field gradients and quadrupole couplings", "method": {"name": "r²SCAN+rVV10", "program": "dft", "known_error": "In our tests on 74 crystals, 83 quadrupole couplings of various elements lay typically 10% from the measured ones, and within 25% four times in five, though small ones can be far off."}, "notes": ["The gradients are for atoms at rest. Vzz is the tensor's principal value of largest size. A coupling is the size of eQVzz/h, for the isotope's tabulated quadrupole moment Q (Stone, IAEA, INDC(NDS)-0833, 2021). A site's number counts its element's sites in the structure's order.", "Spin–orbit coupling is left out, which can move the gradients at and beside Sn. In our tests it moved some heavy elements' by next to nothing, and Bi's in Bi₂Se₃ by over half."], "caution": "Some of these results are doubtful; see the notes after them.", "structure": {"cell": {"a": 13.087, "b": 5.824, "c": 5.854, "beta": 116.39}, "sites": [["Ag", "2a", 0, 0, 0], ["Ag", "4c", 0.2497, 0.0133, 0.7213], ["Sn", "2b", 0, 0.5169, 0.5], ["Se", "4c", 0.1281, 0.266, 0.8755], ["S", "4c", 0.1193, 0.7558, 0.3771]], "relaxed_in": "r²SCAN+rVV10", "starting_structure": "a calculated one from the Open Quantum Materials Database"}, "values": {"sites": {"Ag1": {"Vzz_1e21_V_per_m2": 3.68, "asymmetry": 0.15}, "Ag2": {"Vzz_1e21_V_per_m2": -3.68, "asymmetry": 0.53}, "Sn": {"Vzz_1e21_V_per_m2": -0.29, "asymmetry": 0.32}, "Se": {"Vzz_1e21_V_per_m2": 24.1, "asymmetry": 0.12}, "S": {"Vzz_1e21_V_per_m2": 10.3, "asymmetry": 0.04, "Vzz_axis": "towards a neighbouring Sn", "isotope": "33S", "quadrupole_coupling_size_MHz": 17.3, "highest_NQR_line_MHz": 8.64}}}, "ground_state": {"method": "r²SCAN+rVV10", "program": "dft", "energy_above_hull_meV_per_atom": 63, "magnetic_order": "none"}, "notes_on_the_results": {"notes": ["Among the atoms of S, Vzz lies along 2 different directions.", "By Löwdin's projections, S's p orbital along the axis of Vzz holds 1.39 electrons, and the two across it 1.70 each on average. These counts move charge from anions to cations, so they compare only between sites with like neighbours, and to about 0.03 electron. In our tests such counts followed large changes of a gradient, but not always those of about 10%.", "At Ag1, Ag2, Sn and Se, a coarser mesh of k-points may change the gradient by up to a quarter, or by 0.04 × 10²¹ V/m² where it is small."]}, "run_times": {"this_property": ["r²SCAN+rVV10 single point with electric field gradients, 2 runs (8 atoms): 28 s (972 k-points) and 46 s (2,000 k-points) on 16 vCPUs (AMD EPYC).", "r²SCAN+rVV10 single point (8 atoms, 432 k-points): 27 s on 16 vCPUs (AMD EPYC).", "Together these used 27 vCPU-minutes."]}}